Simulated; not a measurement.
{"formula": "Ba2CrNbO6", "space_group": "P6_3/mmc", "property": "a calculation that gave no result", "of": {"calculation": "the electrons' response", "settings": {"functional": "hse06"}}, "method": {"name": "the electrons' response in HSE06, for the crystal as relaxed in r²SCAN+U (U = 1 eV on Cr)", "program": "dft"}, "notes": ["The remaining notes are on the crystal's structure and ground state.", "In our tests on oxides, the gap in r²SCAN with a U missed measured ones by 0.5 eV on average, and was about as often too wide as too narrow.", "r²SCAN+U can choose the wrong magnetic order, or give one to a crystal that really has none."], "structure": {"cell": {"a": 5.749, "c": 18.842}, "sites": [["Ba", "2a", 0, 0, 0], ["Ba", "2c", "1/3", "2/3", 0.25], ["Ba", "4f", "1/3", "2/3", 0.6409], ["Cr", "4e", 0, 0, 0.183], ["Nb", "4f", "1/3", "2/3", 0.0644], ["O", "6g", 0.5, 0, 0], ["O", "6h", 0.8496, 0.6992, 0.25], ["O", "12k", 0.1696, 0.3392, 0.1212]], "relaxed_in": "r²SCAN+U (U = 1 eV on Cr)", "starting_structure": "a calculated one from the Materials Project"}, "ground_state": {"method": "r²SCAN+U", "program": "dft", "energy_above_hull_meV_per_atom": 0, "magnetic_order": "antiferromagnetic"}, "notes_on_the_results": {"notes": ["It was stopped before it finished."]}, "run_times": {"this_calculation": ["HSE06 single point (80 atoms, 6 k-points, spin-polarised): 2.4 min on 16 vCPUs (AMD EPYC).", "HSE06 DFPT permittivity and Born charges with their ground state, unfinished (80 atoms, 6 k-points, spin-polarised): 10 h on 32 vCPUs (AMD EPYC).", "Together these used 321 vCPU-hours."]}}